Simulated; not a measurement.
{"material": "amorphous La₀.₆Sc₀.₄O₁.₅ on AlGaAs₂", "family": "amorphous insulators on silicon, germanium and other cubic channels", "design": {"channel": "AlGaAs2", "host": "La", "guest": "Sc", "share": 0.4, "nitrogen": 0}, "what": "one periodic stack of amorphous La₀.₆Sc₀.₄O₁.₅ and AlGaAs₂(001), with two interfaces", "formula": "Al24Ga24La30Sc20As40O87", "method": "A stack is periodic, with two abrupt interfaces on AlGaAs₂(001), and has no native oxide, interlayer, hydrogen or fixed charge. Both of the channel's faces end in Al and Ga. The insulator has just enough extra anions to take the electrons of the faces' cut bonds. The channel is an unstrained, ordered cell of eight atoms, and not a random alloy. The insulator was melted and quenched between the faces by the learned potential PET-MAD, with every mass set to 25 u, under restraints that keep the channel whole, its back bonds free of anions, the anions apart and the film unpolarised. Then r²SCAN relaxed it for up to about eight steps at one k-point, with the channel's inner planes held, and lined up the two sides by the potentials at their atoms. The insulator's edges are medians over 6 cells of the glass alone, which PET-MAD quenched and r²SCAN relaxed. They are from PBE0 with 1/ε∞ of exact exchange, in one snapshot of PET-MAD's zero-point and 300 K vibrations. The channel's edges are HSE06's at r²SCAN's lattice, with the valence edge raised as spin–orbit coupling raises r²SCAN's. The code is our DFT code, but for the channel's lattice and spin–orbit shift and the glass's ε∞, which are VASP's.", "check_against_measurements": {"summary": "This method failed its check, against internal photoemission from one group on 12 channels and photoemission from seven groups on silicon. Between channels, a change in the insulator's conduction edge over the channel's valence edge was 0.68 eV off (root mean square), where 0.5 was allowed and predicting no change gives 0.70. A change of insulator was 0.69 eV off for electrons, against 0.64, and 0.87 for holes, against 0.92. Without silica, both were about twice as far off as predicting no change. Against internal photoemission, the conduction edges of insulators other than silica lay 0.5 eV too low on silicon, on average, and 0.5 eV too high on germanium. Barriers for holes were 0.7 eV too high on average, and Al₂O₃'s and HfO₂'s on silicon 0.9 to 2.3 eV too high. Nine of the alloy channels weren't compared, SiGe among them. The channel's gap, which the barrier for electrons subtracts, is unchecked, as are the density, the permittivity and the bonds.", "properties": {}}, "caveats": ["The potential feels no long-range field, and it sets where the ions near the interface end up, and so the interface's dipole. Melting eight pairs again in r²SCAN moved their mean barriers by up to 0.7 eV, and the standard errors leave that out.", "A stack has a gap if r²SCAN gives it over 0.3 eV at its one k-point. The others are averaged in, and the mean is unsound if they are the majority.", "By our own rule, a cell is partly crystallised if its cations' strongest Bragg peak is over half a perfect crystal's. Glassy ones have 0.15 to 0.4 of it, and some lie between.", "The hybrid's gaps of these glasses can miss those of real films by about 2 eV either way. Silica's is 9.9 eV against a measured 8.9 (Afanas'ev and Stesmans, 2000)."], "this_stack": {"electron_barrier_ev": 0.871, "hole_barrier_ev": 2.766, "r2scan_gap_at_one_k_point_ev": 1.995}, "mean_of_all_stacks": {"electron_barrier_ev": 1.261, "hole_barrier_ev": 2.376, "percent_with_a_gap": 100.0}, "partly_crystallised": false, "strongest_bragg_peak_of_the_cations": 0.211, "mean_atom_of_the_channel_faces": {"bonds_to_insulator_anions": 2.062, "bonds_to_insulator_cations": 0.125, "bonds_along_the_face": 0.0, "share_with_under_four_bonds": 0.0}, "largest_force_left_ev_angstrom": 0.631, "quench_ps": 14.1, "structure_from_learned_potential": {"lattice_angstrom": [[11.347, 0.0, 0.0], [0.0, 11.347, 0.0], [0.0, 0.0, 33.177]], "sites_fractional": [["Al", 0.0271, 0.0323, 0.4373], ["Ga", 0.2388, 0.2316, 0.4228], ["Al", 0.0196, 0.5239, 0.4397], ["Ga", 0.2486, 0.7186, 0.42], ["Al", 0.5108, 0.0144, 0.4262], ["Ga", 0.7207, 0.2215, 0.4268], ["Al", 0.5101, 0.5145, 0.4213], ["Ga", 0.7224, 0.7285, 0.4306], ["As", 0.1154, 0.3787, 0.3893], ["As", 0.3756, 0.1218, 0.381], ["As", 0.1288, 0.8801, 0.3904], ["As", 0.3773, 0.6158, 0.3756], ["As", 0.6242, 0.3695, 0.3847], ["As", 0.8758, 0.1167, 0.3887], ["As", 0.6229, 0.8723, 0.3867], ["As", 0.8788, 0.626, 0.3906], ["Al", 0.9952, 0.2488, 0.3444], ["Ga", 0.2475, 0.9947, 0.3417], ["Al", 0.0001, 0.7533, 0.3451], ["Ga", 0.2403, 0.4905, 0.3407], ["Al", 0.4988, 0.2509, 0.3407], ["Ga", 0.7522, 0.9973, 0.3433], ["Al", 0.5017, 0.7535, 0.3403], ["Ga", 0.7543, 0.5006, 0.3439], ["As", 0.1246, 0.125, 0.2993], ["As", 0.3754, 0.375, 0.2993], ["As", 0.1246, 0.625, 0.2993], ["As", 0.3754, 0.875, 0.2993], ["As", 0.6246, 0.125, 0.2993], ["As", 0.8754, 0.375, 0.2993], ["As", 0.6246, 0.625, 0.2993], ["As", 0.8754, 0.875, 0.2993], ["Al", 0.0, 0.0, 0.2565], ["Ga", 0.25, 0.25, 0.2565], ["Al", 0.0, 0.5, 0.2565], ["Ga", 0.25, 0.75, 0.2565], ["Al", 0.5, 0.0, 0.2565], ["Ga", 0.75, 0.25, 0.2565], ["Al", 0.5, 0.5, 0.2565], ["Ga", 0.75, 0.75, 0.2565], ["As", 0.1246, 0.375, 0.2138], ["As", 0.3754, 0.125, 0.2138], ["As", 0.1246, 0.875, 0.2138], ["As", 0.3754, 0.625, 0.2138], ["As", 0.6246, 0.375, 0.2138], ["As", 0.8754, 0.125, 0.2138], ["As", 0.6246, 0.875, 0.2138], ["As", 0.8754, 0.625, 0.2138], ["Al", 0.0, 0.25, 0.171], ["Ga", 0.25, 0.0, 0.171], ["Al", 0.0, 0.75, 0.171], ["Ga", 0.25, 0.5, 0.171], ["Al", 0.5, 0.25, 0.171], ["Ga", 0.75, 0.0, 0.171], ["Al", 0.5, 0.75, 0.171], ["Ga", 0.75, 0.5, 0.171], ["As", 0.1246, 0.125, 0.1283], ["As", 0.3754, 0.375, 0.1283], ["As", 0.1246, 0.625, 0.1283], ["As", 0.3754, 0.875, 0.1283], ["As", 0.6246, 0.125, 0.1283], ["As", 0.8754, 0.375, 0.1283], ["As", 0.6246, 0.625, 0.1283], ["As", 0.8754, 0.875, 0.1283], ["Al", 0.9983, 0.0017, 0.0843], ["Ga", 0.2585, 0.2445, 0.0851], ["Al", 0.0056, 0.4926, 0.0841], ["Ga", 0.2534, 0.7484, 0.0849], ["Al", 0.4976, 0.9994, 0.0849], ["Ga", 0.748, 0.2569, 0.0855], ["Al", 0.499, 0.5017, 0.0834], ["Ga", 0.7565, 0.7463, 0.0865], ["As", 0.145, 0.3723, 0.042], ["As", 0.3822, 0.1243, 0.0374], ["As", 0.1191, 0.8665, 0.0398], ["As", 0.393, 0.6474, 0.0403], ["As", 0.6198, 0.3702, 0.0391], ["As", 0.8869, 0.148, 0.0424], ["As", 0.6313, 0.8742, 0.0468], ["As", 0.8829, 0.6241, 0.0415], ["Al", 0.047, 0.2334, 0.9962], ["Ga", 0.2388, 0.0043, 0.9999], ["Al", 0.0393, 0.7002, 0.9957], ["Ga", 0.2676, 0.517, 0.0032], ["Al", 0.5398, 0.2124, 0.9908], ["Ga", 0.7444, 0.0209, 0.0118], ["Al", 0.5442, 0.7588, 0.9921], ["Ga", 0.7331, 0.5233, 0.0025], ["O", 0.5017, 0.9163, 0.7937], ["O", 0.9473, 0.4883, 0.8838], ["La", 0.8561, 0.3169, 0.9135], ["O", 0.9742, 0.1949, 0.8704], ["Sc", 0.8799, 0.9142, 0.5897], ["La", 0.0629, 0.5076, 0.5606], ["O", 0.431, 0.4888, 0.4649], ["O", 0.3284, 0.8697, 0.8592], ["O", 0.6701, 0.2433, 0.6362], ["O", 0.6171, 0.7282, 0.6036], ["La", 0.3001, 0.8673, 0.5119], ["La", 0.1124, 0.8085, 0.8635], ["La", 0.9672, 0.7586, 0.4955], ["O", 0.6346, 0.4269, 0.7156], ["O", 0.6179, 0.6286, 0.9801], ["La", 0.6339, 0.2561, 0.7635], ["O", 0.8252, 0.891, 0.6483], ["Sc", 0.4011, 0.9317, 0.9114], ["Sc", 0.4179, 0.1343, 0.4953], ["La", 0.8928, 0.2479, 0.5973], ["O", 0.3745, 0.5758, 0.5369], ["Sc", 0.4011, 0.0231, 0.8285], ["O", 0.6305, 0.0924, 0.9783], ["La", 0.4078, 0.5752, 0.681], ["La", 0.5273, 0.2715, 0.5896], ["La", 0.3315, 0.32, 0.8271], ["O", 0.0989, 0.0921, 0.9806], ["Sc", 0.9572, 0.7679, 0.7778], ["O", 0.0208, 0.0592, 0.7417], ["O", 0.3406, 0.716, 0.4679], ["O", 0.9153, 0.3943, 0.6625], ["O", 0.0887, 0.6248, 0.6187], ["Sc", 0.8863, 0.0431, 0.8671], ["La", 0.0235, 0.9567, 0.677], ["O", 0.9976, 0.7626, 0.9491], ["O", 0.7626, 0.0547, 0.8211], ["O", 0.789, 0.6285, 0.6746], ["O", 0.3723, 0.7074, 0.745], ["La", 0.1971, 0.0873, 0.5961], ["O", 0.4563, 0.4766, 0.8529], ["O", 0.1609, 0.4187, 0.5057], ["O", 0.7618, 0.1128, 0.9062], ["O", 0.0335, 0.7855, 0.7165], ["Sc", 0.8617, 0.0224, 0.7747], ["O", 0.2693, 0.1002, 0.5276], ["O", 0.4156, 0.9809, 0.4662], ["Sc", 0.697, 0.7591, 0.5444], ["Sc", 0.207, 0.7598, 0.7342], ["La", 0.3432, 0.1672, 0.6922], ["O", 0.2581, 0.9314, 0.7242], ["O", 0.9415, 0.5333, 0.4855], ["O", 0.3355, 0.4835, 0.9535], ["O", 0.9134, 0.6076, 0.7566], ["Sc", 0.688, 0.7708, 0.6559], ["La", 0.7129, 0.4477, 0.6525], ["O", 0.6077, 0.6166, 0.4436], ["La", 0.6661, 0.847, 0.8311], ["O", 0.9485, 0.6933, 0.8338], ["Sc", 0.481, 0.6165, 0.5841], ["O", 0.7108, 0.2722, 0.5547], ["O", 0.3562, 0.6822, 0.6234], ["O", 0.7896, 0.869, 0.8883], ["La", 0.7312, 0.0956, 0.5181], ["O", 0.7948, 0.1569, 0.7368], ["O", 0.0697, 0.9039, 0.6103], ["O", 0.5007, 0.1971, 0.8163], ["O", 0.3288, 0.3649, 0.7081], ["O", 0.3181, 0.2615, 0.4714], ["Sc", 0.1875, 0.7593, 0.598], ["O", 0.3931, 0.1415, 0.6241], ["O", 0.7557, 0.7689, 0.4838], ["O", 0.516, 0.4761, 0.6208], ["O", 0.0949, 0.2566, 0.5655], ["O", 0.2734, 0.4901, 0.7929], ["O", 0.3008, 0.902, 0.5811], ["O", 0.2597, 0.0961, 0.8016], ["O", 0.1157, 0.1516, 0.4527], ["O", 0.8813, 0.4439, 0.5696], ["La", 0.5753, 0.1879, 0.8846], ["O", 0.5756, 0.9213, 0.6605], ["O", 0.586, 0.6529, 0.8028], ["La", 0.7659, 0.4393, 0.5123], ["O", 0.8219, 0.9386, 0.9703], ["O", 0.5711, 0.704, 0.6984], ["O", 0.1336, 0.5902, 0.9813], ["O", 0.1531, 0.1357, 0.6661], ["O", 0.7835, 0.2669, 0.475], ["O", 0.0398, 0.3013, 0.9492], ["O", 0.0281, 0.9765, 0.9032], ["La", 0.7052, 0.0789, 0.6748], ["Sc", 0.1442, 0.989, 0.7771], ["Sc", 0.2103, 0.4525, 0.7403], ["O", 0.2131, 0.3293, 0.8787], ["Sc", 0.5018, 0.6447, 0.4955], ["O", 0.1408, 0.6183, 0.4482], ["O", 0.7018, 0.9294, 0.5651], ["O", 0.8925, 0.0723, 0.5636], ["Sc", 0.2772, 0.5374, 0.4882], ["O", 0.5611, 0.9709, 0.8802], ["O", 0.1524, 0.7986, 0.7897], ["La", 0.3697, 0.657, 0.8194], ["O", 0.7825, 0.4822, 0.9517], ["O", 0.9814, 0.9471, 0.4769], ["O", 0.1482, 0.7215, 0.5394], ["O", 0.0549, 0.3864, 0.7522], ["Sc", 0.9918, 0.9381, 0.9592], ["O", 0.5279, 0.8489, 0.9498], ["O", 0.6597, 0.6283, 0.8826], ["La", 0.4759, 0.8797, 0.7274], ["La", 0.9532, 0.4854, 0.8115], ["La", 0.9827, 0.2454, 0.7065], ["La", 0.9925, 0.5955, 0.6811], ["Sc", 0.6868, 0.956, 0.9276], ["O", 0.1973, 0.5941, 0.7051], ["O", 0.6001, 0.1209, 0.4507], ["O", 0.3662, 0.1025, 0.8843], ["Sc", 0.6306, 0.5071, 0.8408], ["O", 0.8012, 0.8544, 0.7672], ["O", 0.2101, 0.6362, 0.8687], ["O", 0.8737, 0.7635, 0.5571], ["O", 0.2659, 0.9562, 0.948], ["O", 0.4989, 0.7927, 0.5334], ["La", 0.7037, 0.6027, 0.7466], ["O", 0.9016, 0.1243, 0.6561], ["O", 0.5252, 0.1123, 0.543], ["Sc", 0.1655, 0.2397, 0.5077], ["O", 0.6245, 0.5859, 0.5354], ["O", 0.994, 0.9562, 0.8141], ["O", 0.5342, 0.1242, 0.7198], ["O", 0.5132, 0.2849, 0.9459], ["La", 0.8378, 0.6538, 0.9094], ["La", 0.5322, 0.4849, 0.9307], ["La", 0.156, 0.1509, 0.906], ["O", 0.749, 0.4465, 0.798], ["La", 0.505, 0.9291, 0.5927], ["La", 0.1561, 0.4927, 0.9147], ["O", 0.6677, 0.3712, 0.8811]]}, "structure_after_r2scan": {"lattice_angstrom": [[11.347, 0.0, 0.0], [0.0, 11.347, 0.0], [0.0, 0.0, 33.177]], "sites_fractional": [["Al", 0.0423, 0.0151, 0.4343], ["Ga", 0.2268, 0.2411, 0.4211], ["Al", 0.0311, 0.5101, 0.4517], ["Ga", 0.2508, 0.7097, 0.4208], ["Al", 0.5006, 0.0198, 0.4297], ["Ga", 0.7277, 0.2193, 0.4279], ["Al", 0.5159, 0.5132, 0.4199], ["Ga", 0.709, 0.7351, 0.4318], ["As", 0.1059, 0.3849, 0.3878], ["As", 0.3719, 0.1288, 0.3831], ["As", 0.1338, 0.8696, 0.3874], ["As", 0.3787, 0.6119, 0.3751], ["As", 0.6309, 0.3668, 0.3848], ["As", 0.8777, 0.1079, 0.3902], ["As", 0.611, 0.8762, 0.3875], ["As", 0.8738, 0.6309, 0.3934], ["Al", 0.9929, 0.2452, 0.3446], ["Ga", 0.25, 0.9962, 0.3417], ["Al", 0.9962, 0.7493, 0.345], ["Ga", 0.2394, 0.4902, 0.3402], ["Al", 0.4996, 0.2518, 0.3412], ["Ga", 0.7487, 0.9952, 0.3441], ["Al", 0.4997, 0.7526, 0.3404], ["Ga", 0.7572, 0.5038, 0.3447], ["As", 0.1246, 0.125, 0.2993], ["As", 0.3754, 0.375, 0.2993], ["As", 0.1246, 0.625, 0.2993], ["As", 0.3754, 0.875, 0.2993], ["As", 0.6246, 0.125, 0.2993], ["As", 0.8754, 0.375, 0.2993], ["As", 0.6246, 0.625, 0.2993], ["As", 0.8754, 0.875, 0.2993], ["Al", 0.0, 0.0, 0.2565], ["Ga", 0.25, 0.25, 0.2565], ["Al", 0.0, 0.5, 0.2565], ["Ga", 0.25, 0.75, 0.2565], ["Al", 0.5, 0.0, 0.2565], ["Ga", 0.75, 0.25, 0.2565], ["Al", 0.5, 0.5, 0.2565], ["Ga", 0.75, 0.75, 0.2565], ["As", 0.1246, 0.375, 0.2138], ["As", 0.3754, 0.125, 0.2138], ["As", 0.1246, 0.875, 0.2138], ["As", 0.3754, 0.625, 0.2138], ["As", 0.6246, 0.375, 0.2138], ["As", 0.8754, 0.125, 0.2138], ["As", 0.6246, 0.875, 0.2138], ["As", 0.8754, 0.625, 0.2138], ["Al", 0.0, 0.25, 0.171], ["Ga", 0.25, 0.0, 0.171], ["Al", 0.0, 0.75, 0.171], ["Ga", 0.25, 0.5, 0.171], ["Al", 0.5, 0.25, 0.171], ["Ga", 0.75, 0.0, 0.171], ["Al", 0.5, 0.75, 0.171], ["Ga", 0.75, 0.5, 0.171], ["As", 0.1246, 0.125, 0.1283], ["As", 0.3754, 0.375, 0.1283], ["As", 0.1246, 0.625, 0.1283], ["As", 0.3754, 0.875, 0.1283], ["As", 0.6246, 0.125, 0.1283], ["As", 0.8754, 0.375, 0.1283], ["As", 0.6246, 0.625, 0.1283], ["As", 0.8754, 0.875, 0.1283], ["Al", 0.9974, 0.002, 0.0844], ["Ga", 0.2563, 0.2459, 0.0848], ["Al", 0.0035, 0.4944, 0.0836], ["Ga", 0.2511, 0.7499, 0.085], ["Al", 0.4952, 0.0012, 0.0845], ["Ga", 0.7456, 0.2587, 0.0858], ["Al", 0.4974, 0.5028, 0.0834], ["Ga", 0.7546, 0.7474, 0.0866], ["As", 0.1407, 0.373, 0.0418], ["As", 0.3776, 0.1252, 0.0368], ["As", 0.115, 0.8662, 0.0402], ["As", 0.3898, 0.6484, 0.0408], ["As", 0.6167, 0.371, 0.0391], ["As", 0.8841, 0.1483, 0.044], ["As", 0.6282, 0.8737, 0.0472], ["As", 0.8781, 0.6255, 0.0414], ["Al", 0.0362, 0.2365, 0.9966], ["Ga", 0.2294, 0.0075, 0.9999], ["Al", 0.0325, 0.7033, 0.9956], ["Ga", 0.2632, 0.5187, 0.0033], ["Al", 0.5369, 0.2133, 0.9907], ["Ga", 0.7429, 0.0202, 0.0132], ["Al", 0.535, 0.762, 0.9927], ["Ga", 0.7258, 0.5277, 0.0023], ["O", 0.4807, 0.9318, 0.7941], ["O", 0.9323, 0.4961, 0.8821], ["La", 0.8435, 0.3244, 0.912], ["O", 0.9606, 0.1979, 0.8707], ["Sc", 0.8423, 0.9323, 0.5903], ["La", 0.04, 0.5213, 0.5602], ["O", 0.4317, 0.4839, 0.462], ["O", 0.3122, 0.8761, 0.859], ["O", 0.6381, 0.2616, 0.6345], ["O", 0.5877, 0.728, 0.6049], ["La", 0.2524, 0.8717, 0.5071], ["La", 0.0934, 0.816, 0.8634], ["La", 0.9357, 0.7687, 0.4986], ["O", 0.5949, 0.4495, 0.712], ["O", 0.6107, 0.6334, 0.9801], ["La", 0.5968, 0.274, 0.7592], ["O", 0.7887, 0.9091, 0.6491], ["Sc", 0.3874, 0.9364, 0.9115], ["Sc", 0.373, 0.1446, 0.4978], ["La", 0.857, 0.2654, 0.5954], ["O", 0.3431, 0.5521, 0.5331], ["Sc", 0.3723, 0.0325, 0.8284], ["O", 0.6268, 0.0919, 0.9811], ["La", 0.3803, 0.5892, 0.6797], ["La", 0.4896, 0.2903, 0.5897], ["La", 0.3081, 0.333, 0.8274], ["O", 0.0901, 0.096, 0.9812], ["Sc", 0.9296, 0.7845, 0.7782], ["O", 0.9884, 0.0756, 0.7419], ["O", 0.3465, 0.7406, 0.4648], ["O", 0.8774, 0.408, 0.661], ["O", 0.0552, 0.6355, 0.6194], ["Sc", 0.8691, 0.0481, 0.8674], ["La", 0.9854, 0.9693, 0.6774], ["O", 0.9914, 0.7636, 0.9487], ["O", 0.7375, 0.0695, 0.8235], ["O", 0.7595, 0.645, 0.6747], ["O", 0.3439, 0.7217, 0.7459], ["La", 0.1579, 0.0983, 0.5945], ["O", 0.4356, 0.4866, 0.8503], ["O", 0.0986, 0.4152, 0.4916], ["O", 0.7475, 0.1208, 0.9072], ["O", 0.006, 0.7996, 0.7169], ["Sc", 0.829, 0.0377, 0.7755], ["O", 0.2239, 0.1081, 0.5247], ["O", 0.4004, 0.9954, 0.4694], ["Sc", 0.6623, 0.7676, 0.546], ["Sc", 0.1799, 0.7752, 0.734], ["La", 0.3069, 0.178, 0.6903], ["O", 0.2298, 0.9474, 0.725], ["O", 0.9263, 0.5604, 0.4896], ["O", 0.3289, 0.4887, 0.9532], ["O", 0.8822, 0.6259, 0.7559], ["Sc", 0.6547, 0.7855, 0.6556], ["La", 0.6787, 0.4717, 0.6488], ["O", 0.6053, 0.615, 0.446], ["La", 0.6442, 0.8561, 0.8326], ["O", 0.9233, 0.7051, 0.8336], ["Sc", 0.4426, 0.6284, 0.5809], ["O", 0.6732, 0.2936, 0.553], ["O", 0.3225, 0.6997, 0.6204], ["O", 0.7748, 0.8775, 0.8886], ["La", 0.6881, 0.1122, 0.5194], ["O", 0.7592, 0.1688, 0.7356], ["O", 0.0326, 0.9191, 0.611], ["O", 0.4745, 0.2105, 0.8138], ["O", 0.2979, 0.3757, 0.7075], ["O", 0.2851, 0.2889, 0.475], ["Sc", 0.1502, 0.7743, 0.5985], ["O", 0.3535, 0.1536, 0.6223], ["O", 0.7297, 0.7889, 0.4848], ["O", 0.4755, 0.4897, 0.62], ["O", 0.0641, 0.2723, 0.5625], ["O", 0.242, 0.4997, 0.7929], ["O", 0.2587, 0.9149, 0.5774], ["O", 0.2269, 0.1044, 0.8047], ["O", 0.1086, 0.1493, 0.4474], ["O", 0.8571, 0.4584, 0.5674], ["La", 0.5653, 0.1916, 0.8801], ["O", 0.5383, 0.9333, 0.6591], ["O", 0.5611, 0.6664, 0.8034], ["La", 0.7411, 0.4538, 0.5099], ["O", 0.8172, 0.9419, 0.9704], ["O", 0.5395, 0.7193, 0.6981], ["O", 0.1279, 0.5929, 0.9832], ["O", 0.1161, 0.146, 0.6649], ["O", 0.7793, 0.2729, 0.477], ["O", 0.0246, 0.3055, 0.95], ["O", 0.0137, 0.9802, 0.9028], ["La", 0.6682, 0.0938, 0.6724], ["Sc", 0.1133, 0.0027, 0.7769], ["Sc", 0.1826, 0.4665, 0.7393], ["O", 0.1994, 0.3367, 0.8815], ["Sc", 0.4734, 0.6438, 0.4936], ["O", 0.1601, 0.6024, 0.4517], ["O", 0.6608, 0.9417, 0.5665], ["O", 0.8587, 0.0851, 0.5607], ["Sc", 0.2712, 0.4783, 0.484], ["O", 0.5484, 0.9774, 0.8831], ["O", 0.1252, 0.8125, 0.7896], ["La", 0.3465, 0.6667, 0.819], ["O", 0.768, 0.4871, 0.9506], ["O", 0.0447, 0.9287, 0.4775], ["O", 0.1109, 0.7292, 0.5418], ["O", 0.0208, 0.4092, 0.7465], ["Sc", 0.9867, 0.9398, 0.9592], ["O", 0.5137, 0.8552, 0.9515], ["O", 0.6444, 0.6363, 0.8819], ["La", 0.4477, 0.8959, 0.7284], ["La", 0.9234, 0.5007, 0.8094], ["La", 0.9458, 0.2586, 0.7049], ["La", 0.9624, 0.6038, 0.6827], ["Sc", 0.6751, 0.9653, 0.9297], ["O", 0.1716, 0.609, 0.7046], ["O", 0.6068, 0.1171, 0.4495], ["O", 0.3524, 0.1071, 0.8843], ["Sc", 0.6082, 0.5175, 0.8399], ["O", 0.7718, 0.8696, 0.7681], ["O", 0.191, 0.6455, 0.8699], ["O", 0.8382, 0.7815, 0.5593], ["O", 0.2509, 0.959, 0.9478], ["O", 0.4622, 0.7822, 0.5383], ["La", 0.6727, 0.6175, 0.7455], ["O", 0.8663, 0.1393, 0.6533], ["O", 0.4844, 0.131, 0.5431], ["Sc", 0.1132, 0.2379, 0.5039], ["O", 0.5987, 0.5929, 0.5355], ["O", 0.9638, 0.9663, 0.8131], ["O", 0.4987, 0.1358, 0.7174], ["O", 0.514, 0.2838, 0.9452], ["La", 0.8221, 0.6627, 0.9087], ["La", 0.5263, 0.4859, 0.9313], ["La", 0.1411, 0.1562, 0.9059], ["O", 0.7194, 0.4577, 0.7948], ["La", 0.4618, 0.9332, 0.5923], ["La", 0.1415, 0.5011, 0.9158], ["O", 0.6518, 0.3798, 0.8789]]}, "definitions": "The barrier for holes is the channel's valence edge less the insulator's, and that for electrons is the insulator's conduction edge less the channel's. By our own rule, the glass's valence edge passes over one filled level for every 20 anions, which in oxides usually puts it 0.2 to 0.7 eV under the highest, and with nitrogen can put it further. Its conduction edge passes over up to as many empty levels that are spread over fewer than ten atoms.", "run_times": ["r²SCAN and HSE06 on the channel's crystal in our DFT code (8 atoms): 41 s on 16 vCPUs (AMD EPYC).", "melt, quench and vibrations of the glass with PET-MAD, 6 runs (100 atoms): 939 to 1,345 s each on 4 vCPUs (Intel Xeon).", "r²SCAN relaxation of the glass in our DFT code, 6 runs (100 atoms): 107 to 653 s each on 16 vCPUs (AMD EPYC, Intel Xeon).", "levels of the glass in our DFT code, once with HSE06 and twice with dielectric-dependent PBE0, 6 runs (100 atoms): 253 to 316 s each on 16 vCPUs (AMD EPYC).", "melt and quench of the insulator on the channel with PET-MAD, 10 runs (225 atoms): 417 to 1,212 s each on 16 vCPUs (AMD EPYC, Intel Xeon).", "r²SCAN relaxation of the stack in our DFT code, 10 runs (225 atoms): 354 to 557 s each on 16 vCPUs (AMD EPYC, Intel Xeon)."]}